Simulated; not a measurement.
{"formula": "Pd8SbTe2", "space_group": "C2/m", "property": "orbital make-up of the electronic states", "method": {"name": "r²SCAN, with Löwdin's projections of the states", "program": "our DFT code", "known_error": "In our tests on 61 crystals, our DFT code and VASP agreed within 0.05 eV on a centre and 1 point on a share nine times in ten, but another choice of orbitals often changes a share by 10 to 60% of itself, and typically moves a centre by 0.1 eV, or by 0.3 for an early metal's d and 0.7 for a metal's p."}, "notes": ["Our DFT code projects the states on free atoms' orbitals, made orthogonal by Löwdin's method, and our own script averages over energy, so counts and shares are approximate.", "A shell's centre is the mean energy of the middle 80% of its filled states, over all its element's atoms, and its marks are the means around their 10% and 90% points. Its count includes its share of the bonds, so a formally empty shell has one too.", "Energies are from the Fermi level, and states are counted down to −12 eV, or −17 for Sb 5s, Sb 5p, Te 5s and Te 5p. A shell may have gaps between its marks, so its centre is a mean and needn't be a level. Weight in a distant band can pull a mark far out, and the centre too.", "Densities of states are of both spins, and are converged to about 5%, except beside narrow peaks and in dips. Those at the Fermi level are averaged over about 0.1 eV, so beside a steep edge they take in its tail.", "The rest of the states lies in shells that aren't named, such as most elements' outer s, or in no orbital, as between the atoms. Most metals' empty p shells aren't projected on, so their neighbours' counts and shares take in part of that weight.", "These states are calculated without spin–orbit coupling, which would split Sb 5p and Te 5p."], "structure": {"cell": {"a": 14.294, "b": 4.368, "c": 6.878, "beta": 117.37}, "sites": [["Pd", "4i", 0.0809, 0, 0.4355], ["Pd", "4i", 0.1732, 0, 0.9261], ["Pd", "4i", 0.3116, 0, 0.7073], ["Pd", "4i", 0.4646, 0, 0.1742], ["Sb", "2a", 0, 0, 0], ["Te", "4i", 0.3257, 0, 0.3345]], "relaxed_in": "r²SCAN", "starting_structure": "a calculated one from the Alexandria database"}, "values": {"filled_shells": {"Pd 4d": {"electrons_per_atom": 9.4, "centre_eV": -2.91, "lower_mark_eV": -5.0, "upper_mark_eV": -1.3}, "Sb 5s": {"electrons_per_atom": 1.5, "centre_eV": -10.57, "lower_mark_eV": -11.2, "upper_mark_eV": -4.0}, "Sb 5p": {"electrons_per_atom": 3.2, "centre_eV": -4.53, "lower_mark_eV": -6.4, "upper_mark_eV": -0.9}, "Te 5s": {"electrons_per_atom": 1.7, "centre_eV": -12.76, "lower_mark_eV": -13.4, "upper_mark_eV": -5.4}, "Te 5p": {"electrons_per_atom": 4.0, "centre_eV": -5.07, "lower_mark_eV": -6.7, "upper_mark_eV": -0.9}}, "states_at_the_fermi_level_per_eV_per_atom": 0.42, "mean_states_per_eV_per_atom_in_ranges_from_the_fermi_level": {"−1.5 to 0 eV": 0.75, "−0.3 to 0 eV": 0.44, "0 to 0.3 eV": 0.37, "0 to 1.5 eV": 0.37}, "shares_at_the_fermi_level_percent": {"Pd 4d": 53, "Te 5p": 24, "Sb 5p": 9, "Te 5s": 2, "Sb 5s": 1, "the rest": 10}, "states_at_the_fermi_level_per_eV_per_atom_of_its_element": {"Pd 4d": 0.31, "Sb 5s": 0.063, "Sb 5p": 0.44, "Te 5s": 0.053, "Te 5p": 0.55}}, "ground_state": {"method": "r²SCAN", "program": "our DFT code", "energy_above_hull_meV_per_atom": 29, "magnetic_order": "none"}, "notes_on_the_results": {"notes": ["Within 1.5 eV of the Fermi level the density of states, per eV and atom and averaged over about 0.1 eV, is highest (1.76) at the lower end of that range. Within 1.5 eV of the Fermi level it is lowest (0.31) at +0.95 eV."]}, "run_times": {"this_property": ["Our DFT code, r²SCAN single point with density of states (11 atoms, 486 k-points, 2,816-point k-mesh for the density of states): 52 s on 16 vCPUs (AMD EPYC)."]}}